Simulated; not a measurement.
{"formula": "Ba3Zn2Si4", "space_group": "C2/m", "property": "Bader charges", "method": {"name": "r²SCAN, with Bader's analysis of the density", "program": "our DFT code", "known_error": "In our tests on over 100 crystals, our DFT code's and VASP's mean charges of an element differed by 0.01 e in the median, and by about 0.3 e at most, in perchlorates, where our DFT code's match a calculation with all the electrons."}, "notes": ["Sites are numbered by element in the order of the structure's list, and are given only where an element's atoms differ by 0.05 e or more.", "A Bader charge is not an oxidation state: in a salt it's usually smaller, and in an alloy it also counts how the atoms share the space.", "Our own script averages the atoms' charges, and gives any maximum of the density on a bond between two like atoms of a non-metal or metalloid to those atoms.", "Electrons between the atoms, as in an electride, count as an atom's unless the density has a maximum there."], "structure": {"cell": {"a": 12.451, "b": 4.256, "c": 8.908, "beta": 91.23}, "sites": [["Ba", "2a", 0, 0, 0], ["Ba", "4i", 0.338, 0, 0.3292], ["Zn", "4i", 0.388, 0, 0.7156], ["Si", "4i", 0.0575, 0, 0.3915], ["Si", "4i", 0.2809, 0, 0.943]], "relaxed_in": "r²SCAN", "starting_structure": "a calculated one from the Alexandria database"}, "values": {"mean_charges_e": {"Ba": 1.21, "Zn": -0.17, "Si": -0.82}, "charges_of_unlike_sites_e": {"Si1": -0.88, "Si2": -0.77}, "mean_basin_volumes_Å3": {"Ba": 28.2, "Zn": 20.6, "Si": 27.5}}, "ground_state": {"method": "r²SCAN", "program": "our DFT code", "energy_above_hull_meV_per_atom": 0, "magnetic_order": "none"}, "run_times": {"this_property": ["Our DFT code, r²SCAN single point with Bader charges (9 atoms, 384 k-points): 11 s on 16 vCPUs (AMD EPYC)."]}}